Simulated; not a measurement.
{"formula": "Hf8Sb2As", "space_group": "C2/m", "property": "Mössbauer parameters", "of": {"nucleus": "121Sb"}, "method": {"name": "r²SCAN", "program": "dft", "known_error": "In our tests its isomer shifts missed 16 measured ones by 0.5 mm/s on average, and its quadrupole couplings missed 83 measured ones of various elements, three of them Sb's, by 10% in the median."}, "notes": ["The parameters are for atoms at rest. Velocities are for the γ ray of 37.13 keV. The coupling is eQVzz, for the ground level's tabulated quadrupole moment Q of −543 mb (Stone, IAEA, INDC(NDS)-0833, 2021).", "The isomer shift is against InSb, from the density at the nucleus by a straight line that is fitted to the measured shifts of 16 sites. In our tests that line put InSb itself at +0.47 mm/s, and not at zero. How well it ranks similar crystals hasn't been tested.", "Spin–orbit coupling is left out, which can move the gradients at and beside Hf and Sb. In our tests it moved some heavy elements' by next to nothing, and Bi's in Bi₂Se₃ by over half."], "structure": {"cell": {"a": 16.542, "b": 3.751, "c": 7.784, "beta": 92.79}, "sites": [["Hf", "4i", 0.0882, 0, 0.5177], ["Hf", "4i", 0.164, 0, 0.0425], ["Hf", "4i", 0.2952, 0, 0.6435], ["Hf", "4i", 0.4794, 0, 0.7604], ["Sb", "4i", 0.3269, 0, 0.2452], ["As", "2a", 0, 0, 0]], "relaxed_in": "r²SCAN", "starting_structure": "a calculated one from the Alexandria database"}, "values": {"sites": {"Sb": {"isomer_shift_mm_per_s": 2.21, "quadrupole_coupling_mm_per_s": 3.38, "Vzz_1e21_V_per_m2": -7.72, "asymmetry": 0.51, "Vzz_axis": "along b"}}}, "ground_state": {"method": "r²SCAN", "program": "dft", "energy_above_hull_meV_per_atom": 79, "magnetic_order": "none"}, "notes_on_the_results": {"notes": ["By Löwdin's projections, Sb's valence shell holds 1.44 s and 3.71 p electrons, of which the p orbital along the axis of Vzz holds 1.26 electrons, and the two across it 1.22 each on average. These counts move charge from anions to cations, so they compare only between sites with like neighbours, and to about 0.03 electron. In our tests an imbalance of under 0.2 electron followed the gradient poorly. In a few test crystals an s electron was worth about −19 mm/s of shift, and a p electron +1."]}, "run_times": {"this_property": ["r²SCAN single point with electric field gradients, 2 runs (11 atoms): 29 s (400 k-points) and 64 s (800 k-points) on 16 vCPUs (Intel Xeon).", "r²SCAN single point (11 atoms, 400 k-points): 49 s on 16 vCPUs (Intel Xeon).", "Together these used 38 vCPU-minutes."]}}